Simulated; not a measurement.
{"formula": "Ca2MgZn3In4", "space_group": "P-4m2", "property": "relaxed structure and formation energy", "method": {"name": "r²SCAN", "program": "dft", "known_error": "On alloys and other crystals with few anions or none in our tests, it missed measured formation enthalpies by 0.05 eV per atom and volumes by 1.5% on average. Its competing phases and elements may have used any of our builds. Put on one zero, their energies agreed within 0.13 meV per atom in nine of ten, but about one magnetic run in fifty ended in another state."}, "notes": ["A learned potential took the relaxation's first steps, and DFT finished it. No distortion of lower symmetry was looked for, except any that an order of spins or orbitals brings, so the crystal may be unstable against one.", "The hull is built from a list of measured and predicted phases of these elements, in the same method. Most of those were relaxed by a learned potential and then loosely by DFT, which in a few left the potential's cell as it was.", "The states at the Fermi level are averaged over about 0.1 eV.", "A label such as Zn1 counts that element's sites, in the structure's order.", "Our list of phases has no other structure of this formula, so none was compared."], "structure": {"cell": {"a": 4.362, "c": 12.234}, "sites": [["Ca", "2g", 0, 0.5, 0.2612], ["Mg", "1a", 0, 0, 0], ["Zn", "1b", 0.5, 0.5, 0], ["Zn", "2g", 0, 0.5, 0.6411], ["In", "1c", 0.5, 0.5, 0.5], ["In", "1d", 0, 0, 0.5], ["In", "2g", 0, 0.5, 0.8536]], "relaxed_in": "r²SCAN", "before_relaxation": {"source": "a calculated one from the Alexandria database", "space_group": "P-4m2", "cell": {"a": 4.347, "c": 12.667}, "sites": [["Ca", "2g", 0, 0.5, 0.2686], ["Mg", "1a", 0, 0, 0], ["Zn", "1b", 0.5, 0.5, 0], ["Zn", "2g", 0, 0.5, 0.6414], ["In", "1c", 0.5, 0.5, 0.5], ["In", "1d", 0, 0, 0.5], ["In", "2g", 0, 0.5, 0.8509]]}}, "values": {"formation_energy_eV_per_atom": -0.325, "energy_above_hull_meV_per_atom": 88, "cohesive_energy_eV_per_atom": 2.31, "band_gap_eV": 0.0, "states_at_fermi_level_per_eV_per_atom": 0.38, "unenhanced_sommerfeld_coefficient_mJ_per_K2_per_mol_of_atoms": 0.9, "density_g_per_cm3": 5.42, "volume_Å3_per_atom": 23.28, "magnetic_order": "none", "dimensions_of_bonding": 3, "is_polar": false, "nearest_neighbours_Å": {"Zn–In": 2.6, "Mg–In": 2.82, "Ca–Zn": 3.31}, "neighbours": {"Ca": "6 Zn (4 at 3.31 and 2 at 3.87 Å), 8 In (4 at 3.39 and 4 at 3.65 Å) and 2 Mg at 3.87 Å", "Mg": "4 In at 2.82 Å, 4 Zn at 3.08 Å and 4 Ca at 3.87 Å", "Zn1": "4 In at 2.82 Å, 4 Mg at 3.08 Å and 4 Ca at 3.87 Å", "Zn2": "5 In (1 at 2.60 and 4 at 2.78 Å) and 4 Ca at 3.31 Å", "In1 and In2": "4 Zn at 2.78 Å, 4 In at 3.08 Å and 4 Ca at 3.65 Å [distorted cuboctahedron]", "In3": "3 Zn (1 at 2.60 and 2 at 2.82 Å), 2 Mg at 2.82 Å and 4 Ca at 3.39 Å"}, "lowest_mixture_of_other_formulas": [{"formula": "CaIn2", "space_group": "P6_3/mmc", "share_of_atoms": 0.577, "formation_energy_eV_per_atom": -0.594, "structure_is_from": "the Materials Project"}, {"formula": "MgZn2", "space_group": "P6_3/mmc", "share_of_atoms": 0.3, "formation_energy_eV_per_atom": -0.165, "structure_is_from": "the Materials Project"}, {"formula": "Ca4Zn51", "space_group": "R-3", "share_of_atoms": 0.108, "formation_energy_eV_per_atom": -0.196, "structure_is_from": "the Materials Project"}, {"formula": "In", "share_of_atoms": 0.016}], "energy_above_that_mixture_meV_per_atom": 88}, "notes_on_the_results": {"notes": ["The formation energy is relative to fcc Ca, hcp Mg, hcp Zn and tetragonal In.", "No lower state came from starting with parallel spins."]}, "run_times": {"relaxation_and_ground_state": ["The learned potential PET-MAD, first guess at the structure, which DFT may not use (10 atoms): 14 s on 4 vCPUs (Intel Xeon).", "r²SCAN single point, 5 runs (10 atoms): from 10 s (128 k-points, light settings) to 19 s (384 k-points) on 4 vCPUs (AMD EPYC), summing to 74 s.", "r²SCAN relaxation (10 atoms, 243 k-points, 4 steps): 10 s on 16 vCPUs (AMD EPYC).", "r²SCAN single point with band energies (10 atoms, 196 k-points, bands at 121 k-points): 9 s on 16 vCPUs (AMD EPYC).", "Together these used 11 vCPU-minutes."]}}